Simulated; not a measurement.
{"formula": "Y3MgPd12", "space_group": "P4/mmm", "property": "electric field gradients and quadrupole couplings", "method": {"name": "r²SCAN", "program": "our DFT code", "known_error": "In our tests on 74 crystals, 83 quadrupole couplings of various elements lay typically 10% from the measured ones, and within 25% four times in five, though small ones can be far off."}, "notes": ["The gradients are for atoms at rest. Vzz is the tensor's principal value of largest size. A coupling is the size of eQVzz/h, for the isotope's tabulated quadrupole moment Q (Stone, IAEA, INDC(NDS)-0833, 2021). A site's number counts its element's sites in the structure's order."], "caution": "Some of these results are doubtful; see the notes after them.", "structure": {"cell": {"a": 4.078, "c": 16.061}, "sites": [["Y", "1a", 0, 0, 0], ["Y", "2g", 0, 0, 0.2569], ["Mg", "1b", 0, 0, 0.5], ["Pd", "1c", 0.5, 0.5, 0], ["Pd", "1d", 0.5, 0.5, 0.5], ["Pd", "2h", 0.5, 0.5, 0.2549], ["Pd", "4i", 0, 0.5, 0.1277], ["Pd", "4i", 0, 0.5, 0.3837]], "relaxed_in": "r²SCAN", "starting_structure": "a calculated one from the Alexandria database"}, "values": {"sites": {"Y1": {"Vzz_1e21_V_per_m2": 0.06, "asymmetry": 0.0}, "Y2": {"Vzz_1e21_V_per_m2": null}, "Mg": {"Vzz_1e21_V_per_m2": -0.09, "asymmetry": 0.0, "Vzz_axis": "along c", "isotope": "25Mg", "quadrupole_coupling_size_MHz": 0.451, "highest_NQR_line_MHz": 0.135}, "Pd1": {"Vzz_1e21_V_per_m2": -10.1, "asymmetry": 0.0, "isotope": "105Pd", "quadrupole_coupling_size_MHz": 162, "highest_NQR_line_MHz": 48.5}, "Pd2": {"Vzz_1e21_V_per_m2": -1.95, "asymmetry": 0.0, "isotope": "105Pd", "quadrupole_coupling_size_MHz": 31.1, "highest_NQR_line_MHz": 9.32}, "Pd3": {"Vzz_1e21_V_per_m2": -10.6, "asymmetry": 0.0, "isotope": "105Pd", "quadrupole_coupling_size_MHz": 170, "highest_NQR_line_MHz": 50.9}, "Pd4": {"Vzz_1e21_V_per_m2": -10.1, "asymmetry": 0.15, "isotope": "105Pd", "quadrupole_coupling_size_MHz": 161, "highest_NQR_line_MHz": 48.2}, "Pd5": {"Vzz_1e21_V_per_m2": -6.96, "asymmetry": 0.04, "isotope": "105Pd", "quadrupole_coupling_size_MHz": 111, "highest_NQR_line_MHz": 33.3}}}, "ground_state": {"method": "r²SCAN", "program": "our DFT code", "energy_above_hull_meV_per_atom": 11, "magnetic_order": "none"}, "notes_on_the_results": {"notes": ["In 10²¹ V/m², Vzz comes out as −0.12 (asymmetry 0.00) at Y2. That isn't given as a value, since it changes much with the k-points.", "The gradient at Pd1, Pd2, Pd3, Pd4 and Pd5 is what is left of large parts that cancel. In our repeats of gradients over 0.3 × 10²¹ V/m² that passed our other checks, our DFT code's and VASP's sizes differed by over a quarter at 3 of 36 sites of Pd and 12 of 55 of Pt.", "At Y1, Pd1, Pd2, Pd3, Pd4 and Pd5, a coarser mesh of k-points may change the gradient by up to a quarter, or by 0.04 × 10²¹ V/m² where it is small."]}, "run_times": {"this_property": ["Our DFT code, r²SCAN single point with electric field gradients (16 atoms, 726 k-points): 21 s on 16 vCPUs (Intel Xeon).", "Our DFT code, r²SCAN single point with electric field gradients (16 atoms, 324 k-points): 43 s on 4 vCPUs (Intel Xeon).", "Together these used 8.5 vCPU-minutes."]}}